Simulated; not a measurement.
{"formula": "Bi2O3", "space_group": "P2_1/c", "property": "point defect", "of": {"defect": "O vacancy", "site": ["O", "4e", 0.2163, 0.5614, 0.5748]}, "method": {"name": "r²SCAN supercell at one k-point, searched from several starting structures in PBEsol, corrected for its size, and set against HSE06's band edges", "program": "VASP 6.6.1, with our DFT code for the band edges and the permittivity, and pydefect 0.10.1 for the correction", "known_error": "Seven anion vacancies' levels were 0.6 eV from measured ones on average; formation energies were 0.5 eV off for Schottky and Frenkel pairs, nearly all in halides, and a like calculation of neutral oxygen vacancies was 0.8 eV off."}, "notes": ["Only the nearest neighbours are listed, so longer bonds may be left out. In such a compound of Bi, HSE06's gap may be too wide as well as too narrow, and the levels' depths err with it. The edges' error also passes into the formation energies of charged states, and of those with a shallow or localised carrier.", "The remaining notes are on the crystal's structure and ground state.", "With spin–orbit coupling a gap in r²SCAN is usually too narrow, so it needn't be nearer the real one than the gap without."], "caution": "The crystal's structure or ground state is in some doubt; see the notes after the results.", "values": {"host_band_gap_eV": 3.34, "stable_charges": [2, 0, -2], "transition_levels": [{"charges": "+2/0", "above_valence_band_eV": 2.11, "below_conduction_band_eV": 1.23}, {"charges": "0/-2", "above_valence_band_eV": 2.54, "below_conduction_band_eV": 0.79}], "formation_energy_with_fermi_level_at_valence_band_top_eV": {"+2": -2.79, "+1": -0.47, "0": 1.43, "-1": 4.29, "-2": 6.51}, "formation_energy_with_fermi_level_in_mid_gap_eV": 0.55, "growth_for_these_energies": {"favours_the_defect": "most", "chemical_potentials_from_elements_at_0_K_eV": {"O": -2.12}, "in_equilibrium_with": ["elemental Bi"]}, "opposite_growth": {"chemical_potentials_from_elements_at_0_K_eV": {"O": -1.1}, "in_equilibrium_with": ["O₂ gas at 1000 K and 1 bar"], "adds_to_formation_energy_eV": 1.02}, "capture_of_a_carrier": {"charge_before": 0, "captures": "hole", "zero_phonon_line_eV": 1.9, "relaxation_energy_eV": 0.85, "mean_phonon_energy_meV": 33, "huang_rhys_factor": 25.9, "classical_barrier_to_nonradiative_capture_eV": 0.32, "emission_peak_if_radiative_eV": 1.04, "emission_width_at_300_K_eV": 0.53}}, "structure": {"cell": {"a": 9.309, "b": 7.342, "c": 10.114, "beta": 102.54}, "sites": [["Bi", "4e", 0.073, 0.1275, 0.1643], ["Bi", "4e", 0.2103, 0.5943, 0.0732], ["Bi", "4e", 0.2909, 0.1152, 0.9335], ["Bi", "4e", 0.4149, 0.5958, 0.8189], ["O", "4e", 0.0712, 0.1324, 0.825], ["O", "4e", 0.2163, 0.5614, 0.5748], ["O", "4e", 0.2217, 0.0466, 0.3434], ["O", "4e", 0.2683, 0.1966, 0.6136], ["O", "4e", 0.3068, 0.6419, 0.2838], ["O", "4e", 0.4187, 0.6481, 0.0304]], "relaxed_in": "r²SCAN", "starting_structure": "a calculated one from the Materials Project"}, "ground_state": {"method": "r²SCAN", "program": "our DFT code", "energy_above_hull_meV_per_atom": 10, "magnetic_order": "none"}, "notes_on_the_results": {"notes": ["Charges from +2 to −2 were calculated, in a supercell of 80 atoms whose images lie 11.9 Å apart. There, at one mean-value k-point, away from Γ, VASP relaxed 16 defect structures with PBEsol, and then, with r²SCAN, the best at each charge that the defect held. A relaxation stops, often at its first step in the second functional, once it is predicted to gain under 4 meV more in the first or 8 meV in the second, and that gain is counted. One that runs out of steps may have up to 50 meV left. The size correction (after Kumagai and Oba) uses a static permittivity of 22 to 86 by axis. Of three sites it is on the one that is lowest at a charge of +2, by 0.18 and 0.23 eV in PBEsol. Its other charges were started only there, and on another site its levels may differ. Of the six sites that O has, only three were calculated.", "Aligned by the mean electrostatic potential, HSE06's valence-band top lies 0.45 eV below r²SCAN's, and its conduction-band bottom 0.18 eV above r²SCAN's, whose gap is 2.71 eV with the supercell's settings. These values leave out spin–orbit coupling, which narrows the ground state's gap by 0.24 eV. Unless it is said below, a deep level stays put while those edges move, so its depth changes by that edge's shift.", "The level (+2/0) takes more than one electron at once (negative U), and there the charge +1 lies 0.21 eV higher. The level (0/−2) takes more than one electron at once (negative U), and there the charge −1 lies 0.32 eV higher.", "At a charge of +2, its 3 nearest Bi (at first 2.15 to 2.53 Å away) move by 0.2 to 0.5 Å outwards. At a charge of 0, its 3 nearest Bi (at first 2.15 to 2.53 Å away) move by up to 0.1 Å outwards and 0.3 Å inwards. At a charge of −2, one O atom nearby moves 1.6 Å away from the site, and then has 3 Bi at 2.13 to 2.48 Å.", "At a charge of 0 the defect can capture a hole from the valence-band top, which frees 1.90 eV. The atoms then move, by 6.6 amu^½ Å in mass-weighted distance, and give 0.85 eV to phonons, so the emission peaks at 1.04 eV. Of that relaxation, 0.26 eV is the correction for the cell's size, mostly for the ions' polarisation beyond it. The motion and its forces are only those within the cell. By the forces that set off that motion, the phonons' mean energy is 33 meV, and so the Huang–Rhys factor is 26. That makes the band 0.40 eV wide at half its height in the cold, and 0.53 eV at 300 K. The two states' parabolas cross 0.32 eV up, which is the classical barrier to capture without light. Any error in HSE06's gap passes into these energies. This capture is at the level (+1/0), 1.90 eV above the valence-band top and 1.44 eV below the conduction-band bottom. That isn't among the levels above, since the state at a charge of +1 misses being stable by 0.21 eV where it comes nearest. In that state, with one unpaired electron and 41% of the atoms' spin on one Bi, its 3 nearest Bi (at first 2.15 to 2.53 Å away) move about 0.1 Å outwards. Stiff modes rule the phonons' mean energy, so the Huang–Rhys factor is a lower bound. The hole is taken from its band's edge, though by this method it first traps itself in this crystal, by 0.30 eV, which would lower the zero-phonon line by as much. In our tests in GaN, this method's emission peaks were 0.15 to 0.9 eV too low.", "O₂ is taken as no richer than at 1000 K and 1 bar, and all else is at 0 K. With the Fermi level less than 1.40 eV above the valence-band top, or less than 0.08 eV below the conduction-band bottom, its energy is below zero, so it would form until it had pushed the Fermi level back.", "The remaining notes are on the crystal's structure and ground state.", "The crystal lies 10 meV per atom above another structure of this formula, a measured one (COD 1526458) in space group P2_1/c too but with its atoms arranged differently.", "The ground state's band edges weren't searched for again with spin–orbit coupling, so its gap with that may be too wide.", "Without spin–orbit coupling, a wide gap in r²SCAN of an oxide of Bi is typically within about 10% of the measured edge of absorption."]}, "run_times": {"this_property": ["Our DFT code, r²SCAN single point, 2 runs (40 atoms): 8 s (18 k-points) and 15 s (60 k-points) on 16 vCPUs (AMD EPYC).", "Our DFT code, HSE06 single point with band energies (40 atoms, 18 k-points, bands at 3 k-points): 5.5 min on 32 vCPUs (AMD EPYC).", "Our DFT code, r²SCAN single point with band energies (40 atoms, 36 k-points, bands at 4 k-points): 13 s on 16 vCPUs (AMD EPYC).", "Our DFT code, r²SCAN DFPT Γ-point phonons, permittivity and Born charges with their ground state (40 atoms, 24 k-points, further k-points of its own for the field's response): 4.1 min on 16 vCPUs (AMD EPYC).", "Our DFT code, r²SCAN DFPT Γ-point phonons with their ground state (40 atoms, 90 k-points): 15 min on 16 vCPUs (AMD EPYC).", "pydefect, finite-size charge corrections, 18 runs: 2 to 3 s each on 4 vCPUs (AMD EPYC), summing to 42 s.", "Its runs, timed or not, include those on the perfect crystal, and any on an element, but not those behind its hull of competing phases."]}}